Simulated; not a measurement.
{"formula": "As2S3", "space_group": "P2_1/c", "property": "sound speeds, the Debye temperature, and rough estimates of the thermal conductivity", "method": {"name": "Christoffel's equation for sound, starting from the crystal as relaxed in vdW-DF-cx", "program": "VASP 6.6.1", "run_in": "vdW-DF-cx", "by_quantity": ["Debye temperature, longitudinal speed of sound, transverse speed of sound: vdW-DF-cx, from the elastic constants"], "in_general": "The elastic constants, from strained cells in the ground state's own method, give the speeds and the Debye temperature. Cahill's model gives the conductivity of a glass, and Slack's formula a rough one for the crystal, with no scattering calculated and the anharmonicity guessed from Poisson's ratio. In our test on 51 measured crystals, with r²SCAN's elastic constants, Slack's was typically off by a factor of 2.6, either way. The ground state's own program gives the stresses. Our own scripts fit the elastic constants to them, and apply the published formulas."}, "values": {"longitudinal_sound_speed_of_a_polycrystal_in_km/s": 3.51, "shear_sound_speed_of_a_polycrystal_in_km/s": 2.16, "Debye_mean_of_the_sound_speeds_in_km/s": 2.23, "highest_sound_speed_in_any_direction_in_km/s": 5.47, "lowest_sound_speed_in_any_direction_in_km/s": 1.37, "acoustic_impedance_of_a_polycrystal_in_MRayl": 13.0, "Debye_temperature_from_the_elastic_constants_in_K": 237, "least_lattice_thermal_conductivity_at_300_K_by_Cahill's_model_in_W/(m_K)": 0.53, "lattice_thermal_conductivity_at_300_K_by_Slack's_formula_in_W/(m_K)": 1.7}, "structure": {"cell": {"a": 4.043, "b": 9.416, "c": 12.214, "beta": 108.89}, "sites": [["As", "4e", 0.1145, 0.3086, 0.2376], ["As", "4e", 0.3864, 0.1762, 0.0121], ["S", "4e", 0.0735, 0.7028, 0.1206], ["S", "4e", 0.1618, 0.0946, 0.1536], ["S", "4e", 0.3932, 0.617, 0.8994]], "relaxed_in": "vdW-DF-cx", "starting_structure": "a measured one from the Crystallography Open Database"}, "notes_on_the_results": {"notes": ["Sound, from the elastic constants by VASP's vdW-DF-cx: in a polycrystal 3.51 km/s lengthwise and 2.16 in shear, from a bulk modulus of 22.7 GPa, a shear modulus of 17.3 GPa and a density of 3.71 g/cm³. Its acoustic impedance is 13.0 MRayl.", "The three waves' speeds in km/s are 3.05, 2.88 and 1.43 along a; 3.04, 2.03 and 1.37 along b; 5.40, 2.84 and 1.84 along c. Over all directions they range from 1.37 to 5.47.", "Debye temperature: 237 K, from a mean speed of 2.23 km/s, which is over the single crystal's directions and weights the slowest waves most.", "Cahill's model gives 0.53 W/(m K) at 300 K for the conductivity that its lattice would have as a glass, which is roughly the least that it could have.", "Slack's formula gives 1.7 W/(m K) at 300 K, for 20 atoms in the primitive cell and a Grüneisen parameter of 1.27, which is only guessed from Poisson's ratio, 0.20. No scattering of phonons was calculated."]}, "run_times": {"this_calculation": ["The learned potential PET-OMat, finite-difference Hessian to precondition DFT's relaxation, 9 runs (20 atoms): 11 to 14 s each on 4 vCPUs (AMD EPYC), summing to 1.9 min.", "VASP, vdW-DF-cx relaxation in a fixed cell for the elastic constants, 9 runs (20 atoms, 48 k-points): from 2.8 min (2 steps) to 13 min (4 steps) on 32 vCPUs, summing to 55 min.", "Together these used 30 vCPU-hours."]}}